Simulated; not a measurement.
{"formula": "Bi2MnTe4", "space_group": "R-3m", "property": "the phonon spectrum, its stability, and the vibrational entropy and zero-point energy", "method": {"name": "harmonic phonons, starting from the crystal as relaxed in r²SCAN+rVV10", "program": "dft", "settings": {"functional": "PBEsol"}, "run_in": "PBEsol", "as_run": ["The crystal was first relaxed again in that method, from 31.97 to 30.46 Å³ per atom. Its largest moment there is 4.22 μB, where r²SCAN+rVV10 gave 4.47. That method has no dispersion forces, so the low modes that move whole layers, chains or molecules are unsure."], "by_quantity": ["standard entropy: PBEsol, harmonic, at 298 K, on the crystal relaxed again in that", "heat capacity: PBEsol, harmonic, at constant volume, at 298 K, on the crystal relaxed again in that", "highest phonon at Γ without LO–TO splitting: PBEsol, harmonic, on the crystal relaxed again in that"], "in_general": "Force constants come from frozen waves, after relaxing the crystal again if the functional is another, and the LO–TO splitting from Born charges. Anharmonicity is left out, so a structure that heat keeps stable can have imaginary modes. Soft modes depend strongly on the cell, and therefore on the functional. Nine in ten simple crystals' entropies lie within 6% of measured ones (76 tests; CRC Handbook; Robie and Hemingway, 1995). The DFT code gives the forces and Born charges. Our own scripts find the force constants and frequencies at the calculated wavevectors. phonopy interpolates between them, and the scripts sum over its modes."}, "notes": ["Dispersion: every mode's frequency in cm⁻¹ along three lines from Γ, in the reciprocal axes of the conventional cell, up to the wave that doubles the primitive cell. A point with * is interpolated. On a superlattice under 10 Å across, a low mode with * can be off by half or more, as one was in HfVGe."], "caution": "Some of these results are doubtful; see the notes after them.", "structure": {"cell": {"a": 4.311, "c": 41.716}, "sites": [["Bi", "6c", 0, 0, 0.4217], ["Mn", "3a", 0, 0, 0], ["Te", "6c", 0, 0, 0.1299], ["Te", "6c", 0, 0, 0.2963]], "relaxed_in": "r²SCAN+rVV10", "starting_structure": "a measured one from the Crystallography Open Database"}, "values": {"has_no_imaginary_phonon_by_PBEsol": true, "lowest_optical_phonon_at_Γ_(negative_if_imaginary)_by_PBEsol_in_cm⁻¹": 31, "highest_phonon_at_Γ_without_the_LO_shift_by_PBEsol_in_cm⁻¹": 152, "lowest_phonon_among_the_waves_that_double_the_cell_(negative_if_imaginary)_by_PBEsol_in_cm⁻¹": 18, "most_imaginary_phonon_(negative_or_0_if_there_is_none)_by_PBEsol_in_cm⁻¹": 0, "top_of_the_phonon_spectrum_by_PBEsol_in_cm⁻¹": 154, "mean_phonon_frequency_by_PBEsol_in_cm⁻¹": 88, "ratio_of_the_lowest_phonon_gap's_upper_edge_to_its_lower_(1_if_there_is_no_gap)_by_PBEsol": 1, "zero-point_energy_by_PBEsol_in_meV_per_atom": 16.3, "vibrational_entropy_at_298_K_by_PBEsol_in_J/(K·mol_of_atoms)": 48.8, "harmonic_heat_capacity_at_298_K_by_PBEsol_in_J/(K·mol_of_atoms)": 24.5}, "notes_on_the_results": {"notes": ["Harmonic phonons with PBEsol, by frozen waves at 4 distinct wavevectors, interpolated by phonopy from a superlattice that is at least 8 Å across. The crystal was first relaxed again in that method, from 31.97 to 30.46 Å³ per atom. Its largest moment there is 4.22 μB, where r²SCAN+rVV10 gave 4.47. That method has no dispersion forces, so the low modes that move whole layers, chains or molecules are unsure. No Born charges could be had, so the LO–TO splitting is left out near Γ, and the top of each band of modes may be too low.", "Structure in PBEsol: {\"group\": \"R-3m\", \"cell\": {\"a\": 4.272, \"c\": 40.466}, \"sites\": [[\"Bi\", \"6c\", 0, 0, 0.4228], [\"Mn\", \"3a\", 0, 0, 0], [\"Te\", \"6c\", 0, 0, 0.1329], [\"Te\", \"6c\", 0, 0, 0.2967]]} Neighbours: Bi has 6 Te (3 at 3.03 and 3 at 3.27 Å) [BiTe₆ octahedron, angles 82 to 94°]. Mn has 6 Te at 2.88 Å [MnTe₆ octahedron, angles 84 to 96°]. Te1 has 3 Bi at 3.03 Å. Te2 has 3 Mn at 2.88 Å and 3 Bi at 3.27 Å.", "Stability: no mode is imaginary at the wavevectors that were calculated, and the interpolation finds none between them, though it can miss a weak instability to a uniform strain.", "At Γ the optical modes are at 31 (×2), 48, 56 (×2), 77 (×2), 81, 96 (×2), 108 (×2), 115, 129 (×2), 132, 146 and 152 cm⁻¹. The whole spectrum's top is 154 cm⁻¹.", "On the zone's boundary, where a wave doubles the cell, the lowest mode at each point is 18 cm⁻¹ at q = (0, 0, 3/2), 36 cm⁻¹ at q = (1/2, 0, 1/2) and 40 cm⁻¹ at q = (0, 1/2, 1). The softest has 50% of its kinetic energy on Bi and 44% on Te, and moves the atoms mostly perpendicular to c. Here q is in the reciprocal axes of the conventional cell.", "The spectrum has no gap wider than 6 cm⁻¹.", "The mean frequency is 88 cm⁻¹. By element it is 70 for Bi, 118 for Mn and 89 for Te. At 298 K the root-mean-square displacement along one axis, averaged over all directions, is 0.117 Å for Bi, 0.121 Å for Mn and 0.111 Å for Te. The displacements are rough, since they rest on long waves that slide layers, chains or molecules past one another.", "The zero-point energy is 16.3 meV per atom, and the vibrational free energy, with it, is −73 meV per atom at 298 K, −255 at 600 K and −558 at 1000 K. At 298 K the entropy is 48.8 and the heat capacity at constant volume 24.5 J/(K·mol of atoms), which is 98% of 3R. These leave out anharmonicity, thermal expansion and the spins' part.", "Along (ζ, 0, 0), ζ = 0: 0 (×3), 31 (×2), 48, 56 (×2), 77 (×2), 81, 96 (×2), 108 (×2), 115, 129 (×2), 132, 146, 152; ζ = 3/8*: 34, 38, 44, 44, 55, 62, 66, 69, 77, 86, 96, 97, 104, 105, 108, 113, 119, 126, 127, 128, 150; ζ = 3/4*: 32, 37, 38, 40, 51, 58, 58, 70, 78, 78, 88, 99, 105, 108, 110, 113, 126, 129, 131, 136, 141; ζ = 9/8*: 21, 27, 32, 32, 39, 45, 57, 61, 73, 76, 83, 102, 104, 105, 109, 113, 128, 131, 138, 142, 148; ζ = 3/2: 40, 41, 42, 44, 53, 61, 72, 73, 75, 83, 96, 99, 102, 105, 107, 112, 118, 126, 127, 127, 154.", "Along (ζ, ζ, 0), ζ = 0: as above; ζ = 1/6*: 37, 37, 44, 45, 51, 58, 60, 71, 78, 80, 88, 101, 102, 106, 112, 113, 122, 128, 129, 133, 139; ζ = 1/4*: 40, 43, 50, 54, 59, 59, 66, 74, 82, 87, 89, 101, 105, 106, 110, 113, 115, 120, 122, 135, 143; ζ = 1/3*: 44, 46, 50, 50, 64, 66 (×2), 81, 82, 92 (×2), 96, 106, 108, 108, 111, 111, 116, 121, 139, 139; ζ = 1/2: 40, 41, 42, 44, 53, 61, 72, 73, 75, 83, 96, 99, 102, 105, 107, 112, 118, 126, 127, 127, 154.", "Along (0, 0, ζ), ζ = 0: as above; ζ = 3/8*: 6 (×2), 8, 30 (×2), 47, 56 (×2), 76 (×2), 82, 97 (×2), 108 (×2), 115, 129 (×2), 133, 146, 152; ζ = 3/4*: 11 (×2), 14, 29 (×2), 44, 57 (×2), 73 (×2), 84, 99 (×2), 107 (×2), 115, 130 (×2), 138, 146, 153; ζ = 9/8*: 15 (×2), 20, 27 (×2), 41, 58 (×2), 71 (×2), 86, 102 (×2), 106 (×2), 116, 130 (×2), 141, 147, 153; ζ = 3/2: 18 (×2), 22, 26 (×2), 40, 59 (×2), 69 (×2), 86, 104 (×2), 104 (×2), 116, 130 (×2), 143, 148, 152."], "on_the_method": {"caveats": ["Harmonic phonons with PBEsol, by frozen waves at 4 distinct wavevectors, interpolated by phonopy from a superlattice that is at least 8 Å across. The crystal was first relaxed again in that method, from 31.97 to 30.46 Å³ per atom. Its largest moment there is 4.22 μB, where r²SCAN+rVV10 gave 4.47. That method has no dispersion forces, so the low modes that move whole layers, chains or molecules are unsure.", "No Born charges could be had, so the LO–TO splitting is left out near Γ, and the top of each band of modes may be too low."]}}, "run_times": {"this_calculation": ["PBEsol single point (14 atoms, 49 k-points, spin-polarised): 21 s on 4 vCPUs (Intel Xeon).", "PBEsol single point, 30 runs (spin-polarised): from 9 s (14 atoms, 196 k-points) to 13 min (28 atoms, 98 k-points) on 16 vCPUs, summing to 1.9 h.", "PBEsol relaxation, 2 runs (14 atoms, spin-polarised): 18 s (100 k-points, 3 steps) and 30 s (49 k-points, 8 steps) on 16 vCPUs (AMD EPYC).", "PBEsol single point with band energies, 2 runs (14 atoms, 100 k-points, spin-polarised): 11 s (bands at 29 k-points) and 22 s (bands at 58 k-points) on 16 vCPUs (AMD EPYC).", "PBEsol DFPT permittivity and Born charges with their ground state, 2 runs (14 atoms, spin-polarised): 5.5 min (100 k-points, 240-point k-mesh for the field's response in a reduced basis) and 14 min (392 k-points, 504-point k-mesh for the field's response in a reduced basis) on 32 vCPUs (AMD EPYC).", "PBEsol+U single point (14 atoms, 49 k-points, spin-polarised): 36 s on 4 vCPUs (Intel Xeon).", "PBEsol+U single point (14 atoms, 200 k-points, spin-polarised): 21 s on 16 vCPUs (Intel Xeon).", "PBEsol+U relaxation, 2 runs (14 atoms, spin-polarised): 13 s (100 k-points, 3 steps) and 41 s (49 k-points, 9 steps) on 16 vCPUs (AMD EPYC).", "PBEsol+U single point with band energies, 2 runs (14 atoms, 100 k-points, spin-polarised): 13 s (bands at 26 k-points) and 17 s (bands at 58 k-points) on 16 vCPUs (AMD EPYC).", "PBEsol+U DFPT permittivity and Born charges with their ground state, 2 runs (14 atoms, spin-polarised): 18 min (100 k-points, 576-point k-mesh for the field's response in a reduced basis) and 19 min (392 k-points, 504-point k-mesh for the field's response in a reduced basis) on 32 vCPUs (AMD EPYC).", "phonopy, phonon spectrum and thermal properties from given force constants (7 atoms): 1 s on 4 vCPUs (Intel Xeon).", "phonopy, phonon dispersion from given force constants (7 atoms): 1 s on 4 vCPUs (Intel Xeon).", "Together these used 62 vCPU-hours."]}}